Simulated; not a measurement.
{"formula": "InSe", "space_group": "R3m", "property": "a dopant's or impurity's charge states, levels and formation energy", "of": {"defect": "interstitial Mn"}, "series": ["Guests between the atoms in InSe (R3m)", "Mn between the atoms in different crystals"], "results": {"r²SCAN+rVV10": {"method": {"name": "r²SCAN+rVV10 supercell at one k-point, searched from several starting structures in PBEsol, corrected for its size, and set against HSE06's band edges, with the energies of the states that are stable or nearly so from a larger supercell of 128 atoms at four k-points", "program": "VASP 6.6.1 for the supercells and the alignment of the band edges, and our DFT code for the host's permittivities, gap in HSE06 and competing phases, with our own scripts for the search, the relaxations and the size correction", "known_error": "As it's run here, against 10 measured levels of interstitials (all in Si or Ge), this method was 0.08 eV off on average, or 7% of the gap (18% at worst), where guessing mid-gap is 27% off. Any that it didn't find in the gap (2) count as at its edge. That passed our mark. The tests of the method as it's run here weren't blind: the calculation, and our rules for which values count, were refined after results on those cases had been seen, though nothing was fitted to them. Formation energies were checked only for 8 interstitial 3d metals in Si, and were 0.43 eV (16%) from measured ones on average, and mostly too low.", "formation_energies": "They are VASP's, all lowered by 0.04 eV, which is our DFT code's difference from it on single points at a charge of +2, each with its own elements. That is because VASP's PAW files here are lighter."}, "values": {"host_band_gap_in_HSE06_eV": 1.16, "stable_charges": [2, 1], "further_charges_may_be_stable": true, "transition_levels": [{"charges": "+2/+1", "above_valence_band_eV": null, "below_conduction_band_eV": null}], "formation_energy_with_fermi_level_at_valence_band_top_eV": {"+2": -0.14, "+1": null}, "formation_energy_with_fermi_level_in_mid_gap_eV": 1.01, "growth_for_these_energies": {"favours_the_defect": "most", "chemical_potentials_from_elements_at_0_K_eV": {"Mn": -0.68}, "in_equilibrium_with": ["elemental In", "solid MnSe from the Materials Project"]}, "unpaired_electrons": {"+2": 5}}, "bader_charges": {"method": "Bader's partition of r²SCAN+rVV10's density in our DFT code, on VASP's structures and spins, in units of e. They are usually much smaller than formal charges.", "by_the_cell's_charge": {"+2": {"guest": 1.22, "nearest_neighbours": [{"element": "In", "count": 1, "mean_charge": 0.7, "in_the_perfect_crystal": 0.77}, {"element": "Se", "count": 6, "mean_charge": -0.86, "in_the_perfect_crystal": -0.77}]}}}, "second_code": {"method": "Our DFT code repeated the stable states in r²SCAN+rVV10 as single points on VASP's structures and spins, with its own PAW files and its own energies of the elements. It then searched each for a lower electronic state, with the spin free and the atoms held. The structures, the band edges, any change in a larger supercell and any hydrogen-like estimate are taken from the first calculation, so those aren't checked.", "formation_energy_from_the_elements_in_mid_gap": {"VASP_eV": 0.37, "dft_eV": 0.33, "difference_as_percent": -10.5}, "search_by_charge": {"+2": "It found no state more than 0.05 eV lower."}}}, "HSE06": {"method": {"name": "HSE06 supercell at one k-point, with the atoms relaxed from where r²SCAN+rVV10 left them after a search in PBEsol, and corrected for its size, with r²SCAN+rVV10's changes of energy in a larger supercell of 128 atoms at four k-points", "program": "Our DFT code, after the semilocal runs in VASP 6.6.1, with our own scripts for the search, the relaxations and the size correction", "known_error": "As it's run here, against 9 measured levels of interstitials (all in Si or Ge), this method was 0.13 eV off on average, or 12% of the gap (28% at worst), where guessing mid-gap is 26% off. Any that it didn't find in the gap (2) count as at its edge. That missed our pass mark, since it lacked over a fifth of the levels. It gave no value for 1 more. The tests of the method as it's run here weren't blind: the calculation, and our rules for which values count, were refined after results on those cases had been seen, though nothing was fitted to them."}, "values": {"host_band_gap_eV": 1.15, "stable_charges": null, "transition_levels": [{"charges": "+2/+1", "above_valence_band_eV": null, "below_conduction_band_eV": null}, {"charges": "+1/0", "above_valence_band_eV": null, "below_conduction_band_eV": null}]}}, "DD-RSH-CAM": {"method": {"name": "DD-RSH-CAM supercell at one k-point, with the atoms relaxed from where r²SCAN+rVV10 left them after a search in PBEsol, and corrected for its size, with r²SCAN+rVV10's changes of energy in a larger supercell of 128 atoms at four k-points", "program": "Our DFT code, after the semilocal runs in VASP 6.6.1, with our own scripts for the search, the relaxations and the size correction", "known_error": "As it's run here, against 9 measured levels of interstitials (all in Si or Ge), this method was 0.23 eV off on average, or 20% of the gap (54% at worst), and mostly too high, where guessing mid-gap is 26% off. Any that it didn't find in the gap (2) count as at its edge. That missed our pass mark, since it lacked over a fifth of the levels. It gave no value for 1 more. The tests of the method as it's run here weren't blind: the calculation, and our rules for which values count, were refined after results on those cases had been seen, though nothing was fitted to them."}, "values": {"host_band_gap_eV": 1.45, "stable_charges": null, "transition_levels": [{"charges": "+2/0", "above_valence_band_eV": null, "below_conduction_band_eV": null}]}}}, "agreement": "This defect has settled charges or levels only in r²SCAN+rVV10, so no other functional confirms them.", "formation_energy_from_the_elements_in_mid_gap": {"about": "The guest comes from its element at 0 K, and any atom that it replaces returns to its own, so no compound limits their chemical potentials. The Fermi level is in the middle of HSE06's gap, and each method has its own lowest charge there. The elements have r²SCAN's structures and magnetic orders in each method, but for weak moments and moves worth under 0.05 eV, and any change that r²SCAN found in a larger supercell is added in each. Unless it's noted otherwise, the r²SCAN and rev-vdW-DF2 values are VASP's, shifted by our DFT code's difference from it on single points in r²SCAN. The HSE06 value comes from the same code and supercells as its levels, with no dispersion forces. The rev-vdW-DF2 value comes from single points in VASP on r²SCAN's structures and spins, at each charge within 0.5 eV of the lowest in r²SCAN. HSE06's and rev-vdW-DF2's formation energies haven't been checked against measurements.", "r²SCAN+rVV10": {"program": "VASP, shifted towards our DFT code", "charge": 2, "energy_eV": 0.33}, "HSE06": {"no_value": "It isn't settled in this method."}, "rev-vdW-DF2": {"program": "VASP, shifted towards our DFT code", "charge": 2, "energy_eV": 1.13}, "agreement": {"on_the_sign": "they agree", "spread_eV": 0.8, "spread_as_percent_of_the_mean_size": 110}}, "explaining_quantities": {"about": "These are for the first supercell, and the charges that came out stable, except those whose energy is only an estimate. Each functional relaxes from the last one's structure, and stops once it's predicted to gain under 8 meV more (16 in r²SCAN, after its first step), so distances may be a few hundredths of an Å off its own minimum, or still the last one's. One k-point can split bonds that should be equal, by as much as 6% for a soft centre in a narrow gap, and so a splitting of that size doesn't show a real distortion. A guest's move off its site may be false too. Orbitals are Kohn–Sham ones at the supercell's one k-point, which misses the band edges, and count from that functional's own valence-band top with no correction for the cell's charge, so they aren't transition levels. The nearest atoms needn't all be bonded.", "host_band_edges_on_r²SCAN+rVV10's_structure_with_the_mean_potentials_aligned": {"r²SCAN+rVV10": {"valence_band_top_eV": 0.0, "conduction_band_bottom_eV": 0.79}, "HSE06": {"valence_band_top_eV": -0.2, "conduction_band_bottom_eV": 0.96}}, "host_static_permittivity_in_r²SCAN_principal_values": [7.6, 10.7, 10.7], "r²SCAN+rVV10": {"moments_and_shares": "within VASP's atomic spheres", "by_charge": {"+2": {"nearest_atoms_Å": {"Se": [2.71, 2.72, 2.74, 2.76, 2.77, 2.8], "In": [3.21]}, "largest_move_of_a_host_atom_Å": 0.38, "the_cell's_moment_μB": 5, "moment_on_the_guest_μB": 4.43, "highest_filled_orbital": {"eV": -0.21, "percent_on_the_guest": 1}, "lowest_empty_orbital": {"eV": 1.26, "percent_on_the_guest": 13}}}}, "HSE06": {"moments_and_shares": "Hirshfeld's and Voronoi's, in our DFT code", "by_charge": {"+2": {"is_settled": false, "nearest_atoms_Å": {"Se": [2.73, 2.75, 2.75, 2.78, 2.79, 2.8], "In": [3.22]}, "largest_move_of_a_host_atom_Å": 0.39, "the_cell's_moment_μB": 5, "moment_on_the_guest_μB": 4.59, "highest_filled_orbital": {"eV": -0.23, "percent_on_the_guest": 1}, "lowest_empty_orbital": {"eV": 1.64, "percent_on_the_guest": 13}}}}, "DD-RSH-CAM": {"moments_and_shares": "Hirshfeld's and Voronoi's, in our DFT code", "by_charge": {"+2": {"is_settled": false, "nearest_atoms_Å": {"Se": [2.75, 2.76, 2.77, 2.79, 2.8, 2.81], "In": [3.23]}, "largest_move_of_a_host_atom_Å": 0.41, "the_cell's_moment_μB": 5, "moment_on_the_guest_μB": 4.71, "highest_filled_orbital": {"eV": -0.26, "percent_on_the_guest": 0}, "lowest_empty_orbital": {"eV": 1.91, "percent_on_the_guest": 14}}, "0": {"is_settled": false, "nearest_atoms_Å": {"Se": [2.63, 2.67, 2.69, 2.72, 2.96, 3.06]}, "largest_move_of_a_host_atom_Å": 1.35, "the_cell's_moment_μB": 5, "moment_on_the_guest_μB": 4.72, "highest_filled_orbital": {"eV": 0.6, "percent_on_the_guest": 3}, "lowest_empty_orbital": {"eV": 2.12, "percent_on_the_guest": 6}}}}}, "structure": {"host": {"relaxed_in": "r²SCAN+rVV10", "relaxed_by": "our DFT code", "cell": {"a": 4.019, "c": 25.252}, "sites": [["In", "3a", 0, 0, 0], ["In", "3a", 0, 0, 0.1103], ["Se", "3a", 0, 0, 0.2832], ["Se", "3a", 0, 0, 0.4938]], "starting_structure": "a calculated one from the Materials Project"}, "defect_in_r²SCAN+rVV10": {"supercell_vectors_Å": [[-8.038, 2.32, -8.417], [-2.01, -8.122, -8.417], [-10.048, 1.16, 8.417]], "the_16_nearest_atoms_from_the_guest_by_charge_Å": {"+2": [["Se", 1.91, 1.06, -1.61], ["Se", -0.02, 2.16, 1.66], ["Se", -1.95, 1.07, -1.6], ["Se", -1.91, -1.14, 1.63], ["Se", 1.89, -1.15, 1.66], ["Se", -0.01, -2.3, -1.58], ["In", -0.03, -0.06, 3.2], ["In", -0.02, 2.33, -2.95], ["In", 2.03, -1.25, -2.94], ["In", -2.06, -1.24, -2.92], ["Se", -0.01, 4.55, -1.55], ["Se", 4.01, 2.27, 1.56], ["Se", 3.98, -2.36, -1.55], ["Se", -4.07, 2.27, 1.53], ["In", 2.03, 3.44, 2.84], ["Se", -4.01, -2.36, -1.55]]}}}, "notes": {"on all the methods": ["Charges from +3 to −1 were calculated, in a supercell of 48 atoms whose images lie 11.9 Å apart. There, at one mean-value k-point, away from Γ, VASP relaxed 155 defect structures with PBEsol, and then, with r²SCAN+rVV10, the best at each charge that the defect held. A relaxation stops, often at its first step in the second functional, once it is predicted to gain under 4 meV more in the first or 8 meV in the second (16 after its first step), and that gain is counted. One that runs out of steps may have up to 50 meV left. The size correction (after Kumagai and Oba) uses a static permittivity of 7.6 to 10.7 by axis. Of the structures in PBEsol, 96 began from random places, at charges of +2, +1, 0 and −1, and five of these came to no usable end. An earlier best structure at each such charge was also relaxed further in PBEsol, towards a tolerance of 0.2 meV. Where PBEsol left other forms near the best there, the lowest few were relaxed in r²SCAN+rVV10 too. Last, three in PBEsol began from the best structure of a nearby charge. That stage, with its finds carried to nearby charges, lowered the first supercell's own state by 0.07 eV at +1, 0.09 eV at 0 and 0.22 eV at −1. Since the first supercell's size can decide between close structures, three more of them, at a charge of 0, were relaxed in r²SCAN+rVV10 in a larger one too. So was one that came of relaxing a winner's structure at a nearby charge in the first supercell, at a charge of −1. For the charge 0 such a structure lies 0.57 eV (50% of HSE06's gap) below the earlier choice there, and about level with it in the first supercell. It takes that one's place in both cells. Of those, two gave no usable comparison. A structure that was replaced didn't go on to the hybrids, in which it could be the lower.", "Only its likeliest places and some random ones were calculated, so a lower one may have been missed.", "A guest that takes a host atom's site, and leaves that atom between the others, can count as this defect too, but the search often misses such forms. The values aren't compared with those of the two as separate defects, which may cost less.", "Only the nearest neighbours are listed, so longer bonds may be left out.", "Every value leaves out spin–orbit coupling, which in r²SCAN+rVV10 narrows the host's gap by 0.02 eV (3%).", "The host was relaxed with its symmetry kept. On a coarser k-mesh that both codes took, VASP's gap with the supercell's PAW files differs from our DFT code's in HSE06 by −0.017 eV (−1.5%), and in DD-RSH-CAM by −0.008 eV (−0.5%).", "DD-RSH-CAM's share of exact exchange comes from the electronic permittivity in r²SCAN, and wasn't made self-consistent. Fitted to the screening in the random-phase approximation on r²SCAN's bands, its inverse range is 1.18 Å⁻¹.", "The search can still miss a lower structure. In 91 settled defects of a random sample, twelve further random starting structures at each charge that they held lowered the least energy at some Fermi level by over 0.1 eV in 11, in r²SCAN's first supercell. The median of those falls was 0.4 eV (17% of the gap), and the largest 1.9 eV. Counting unstable charges too, 27 of 424 states fell by over 0.1 eV. This record's search had one more round than was tested there, and how often that still misses a structure wasn't measured.", "At a charge of +1, 0 and −1, the search's last stage replaced its earlier state, for a gain of under 0.5 eV. That earlier state could still be the lower in a larger supercell or a hybrid.", "To scale any error here, 0.1 eV is 8.7% of this crystal's gap in HSE06. The tests and other runs of ours that the methods' notes cite mostly used earlier builds of the programs."], "on r²SCAN+rVV10": ["Aligned by the mean electrostatic potential, HSE06's valence-band top lies 0.20 eV below r²SCAN+rVV10's, and its conduction-band bottom 0.17 eV above r²SCAN+rVV10's, whose gap is 0.79 eV with the supercell's settings. Unless it is said below, a deep level stays put while those edges move, so its depth changes by that edge's shift.", "With r²SCAN+rVV10, VASP also relaxed the states that are stable or nearly so in a larger supercell, of 128 atoms whose images lie 16.1 Å apart, and corrected them likewise. That changed their energies by −0.03 eV at +2 and +0.21 eV at 0. In that cell they and the perfect crystal were last relaxed with four k-points in place of one, which by itself changed their energies by up to 0.01 eV. One more state was run in that cell, but at a charge of +1 in a form that isn't r²SCAN+rVV10's stable one, a carrier that was held in the first cell didn't stay localised there by our test, which can be too strict, so its energy is less sure. The results include those changes, while the structures are the first cell's. Any other charge takes the change of the nearest one that was repeated, or of that one's earlier structure where the larger cell chose another. Counting from the valence-band top, and with the structures that the larger cell chose, the first cell alone gave (+2/+1) at 0.99 eV; (+1/0) at 1.07 eV.", "The level (+2/+1) isn't given: a further electron may well be held like the one before it, but this method can't show how deeply. It isn't known whether the defect can turn negative.", "At a charge of +2, with five unpaired electrons and 96% of the atoms' spin on one Mn, it has 6 Se at 2.71 to 2.80 Å and 1 In at 3.21 Å.", "From its element at 0 K, whatever else that would form, it costs 0.68 eV less.", "Where Mn has a partly filled d or f shell, its levels are less sure, since r²SCAN misplaces such a shell.", "These further numbers aren't settled. By r²SCAN+rVV10's own states, at +3, +2, +1, 0 and −1, the metastable (+1/0) lies 0.25 eV below the conduction-band bottom, (+2/0) lies 0.00 eV below the conduction-band bottom and (+2/+1) lies 0.25 eV inside the conduction band.", "Whether a charge more negative than +1 is stable isn't known, since that turns on an energy that this method can't give.", "These numbers aren't settled, and are only for information. With the Fermi level at the valence-band top, the formation energy came out at 0.93 eV or less at a charge of +1, 2.07 eV or less at 0 and 4.21 eV at −1. A bound isn't a run's energy, but that of the next charge with a weakly bound carrier added.", "No formation energy is given at a charge of +3, where the spin that lay lowest in PBEsol had some of its charge in a band, so that the one that was kept may be an excited state.", "With the Fermi level less than 0.07 eV above the valence-band top its energy is below zero, so it would form until it had pushed the Fermi level back.", "The chemical potentials rest on energies at 0 K in r²SCAN+rVV10, by our DFT code, of the elements, the host and any competing phases, each relaxed within its symmetry and searched for lower magnetic states in small cells. Those phases were picked from lists of known and predicted crystals by earlier calculations and learned potentials' estimates, so one may have been missed. Unmeasured cells that seem to be only the host with a little of the guest weren't counted."], "on HSE06": ["Our DFT code then relaxed the perfect cell and six of the defect's structures in HSE06, on the same lattice but without dispersion forces. The perfect cell's atoms moved by up to 0.02 Å, which gained 0.04 eV, and the defect's structures were given the same moves beforehand. The valence-band top and the gap of 1.15 eV are HSE06's by our DFT code for the crystal's own cell, whose atoms were relaxed likewise, but on a k-mesh and with its symmetry kept. That narrowed the gap by 0.01 eV.", "At each structure's end our DFT code searched for a lower electronic state, with the net spin free. The atoms were held in that search, so it can miss a state that is lower only once they have moved. At a charge of +3 it found a state 2.99 eV lower, with a net moment of 4.0 μB, which isn't counted, since a carrier is in a band or a wide orbital there, which gains too much by exchange with itself in so small a cell.", "With r²SCAN+rVV10, VASP also relaxed the states that are stable or nearly so in a larger supercell, of 128 atoms whose images lie 16.1 Å apart, and corrected them likewise. That changed their energies by −0.03 eV at +2 and +0.21 eV at 0. In that cell they and the perfect crystal were last relaxed with four k-points in place of one, which by itself changed their energies by up to 0.01 eV. One more state was run in that cell, but at a charge of +1 in a form that isn't r²SCAN+rVV10's stable one, a carrier that was held in the first cell didn't stay localised there by our test, which can be too strict, so its energy is less sure. HSE06 wasn't run in that cell, and its energies at those charges are given the same changes. Any other charge takes the change of the nearest one that was repeated, or of that one's earlier structure where the larger cell chose another.", "As the Fermi level rises through the gap, the defect's charge seems to go from +2 to +1, then 0. (+2/+1) isn't settled: at a charge of +1, a further electron may well be held like the one before it, but this method can't show by how much. (+1/0) isn't settled: at a charge of +1, a further electron may well be held like the one before it, but this method can't show by how much. It isn't known whether the defect can turn negative.", "Counting from the valence-band top, the study from r²SCAN+rVV10's energies, in HSE06's gap of 1.16 eV on r²SCAN's structure, has (+2/+1) not settled; (+1/0) not settled. Not all of that study's levels are settled.", "At a charge of +2, with five unpaired electrons and 92% of the atoms' spin on one Mn, it has 6 Se at 2.73 to 2.80 Å and 1 In at 3.22 Å.", "The defect's own relaxation in HSE06 gained 0.01 eV at +3, 0.01 eV at +2, 0.02 eV at +1, 0.07 eV at 0 and 0.05 eV at −1.", "Where Mn has a partly filled d or f shell, its levels are less sure, since its starting structures and spins come from semilocal functionals, and a hybrid too can misplace such a shell.", "These further numbers aren't settled. By HSE06's own states, at +3, +2, +1, 0 and −1, the metastable (+1/0) lies 0.24 eV below the conduction-band bottom, and (+2/+1) lies 0.38 eV inside the conduction band."], "on DD-RSH-CAM": ["Our DFT code then relaxed the perfect cell and six of the defect's structures in DD-RSH-CAM, on the same lattice but without dispersion forces. The perfect cell's atoms moved by up to 0.01 Å, which gained 0.04 eV, and the defect's structures were given the same moves beforehand. The valence-band top and the gap of 1.45 eV are DD-RSH-CAM's by our DFT code for the crystal's own cell, whose atoms were relaxed likewise, but on a k-mesh and with its symmetry kept. That narrowed the gap by 0.03 eV. DD-RSH-CAM's share of exact exchange falls from 100% at short range to 14% at long range, which is the inverse of the crystal's electronic permittivity, and is half way between at 0.4 Å.", "At each structure's end our DFT code searched for a lower electronic state, with the net spin free. The atoms were held in that search, so it can miss a state that is lower only once they have moved. At a charge of +3 it found a state 5.08 eV lower, with a net moment of 4.0 μB, which isn't counted, since a carrier is in a band or a wide orbital there, which gains too much by exchange with itself in so small a cell.", "With r²SCAN+rVV10, VASP also relaxed the states that are stable or nearly so in a larger supercell, of 128 atoms whose images lie 16.1 Å apart, and corrected them likewise. That changed their energies by −0.03 eV at +2 and +0.21 eV at 0. In that cell they and the perfect crystal were last relaxed with four k-points in place of one, which by itself changed their energies by up to 0.01 eV. One more state was run in that cell, but at a charge of +1 in a form that isn't r²SCAN+rVV10's stable one, a carrier that was held in the first cell didn't stay localised there by our test, which can be too strict, so its energy is less sure. DD-RSH-CAM wasn't run in that cell, and its energies at those charges are given the same changes. Any other charge takes the change of the nearest one that was repeated, or of that one's earlier structure where the larger cell chose another.", "As the Fermi level rises through the gap, the defect's charge seems to go from +2 to 0. (+2/0) isn't settled: at a charge of +1, a further electron may well be held like the one before it, but this method can't show by how much. Whatever that state's energy, the charges +2 and 0 cross 1.36 eV above the valence-band top and 0.09 eV below the conduction-band bottom. The charge of 0 may not be stable at all, since the state at a charge of +1 may lie lower. No negative state was found to be stable in the gap.", "Counting from the valence-band top, the study from r²SCAN+rVV10's energies, in HSE06's gap of 1.2 eV, has (+2/+1) not settled; (+1/0) not settled. Not all of that study's levels are settled.", "At a charge of +2, with five unpaired electrons and 94% of the atoms' spin on one Mn, it has 6 Se at 2.75 to 2.81 Å and 1 In at 3.23 Å. At a charge of 0, with five unpaired electrons and 94% of the atoms' spin on one Mn, it has 6 Se at 2.63 to 3.06 Å, and one In atom has moved 1.4 Å away from it.", "The defect's own relaxation in DD-RSH-CAM gained 0.19 eV at +3, 0.02 eV at +2, 0.06 eV at +1, 0.14 eV at 0 and 0.26 eV at −1.", "Where Mn has a partly filled d or f shell, its levels are less sure, since its starting structures and spins come from semilocal functionals, and a hybrid too can misplace such a shell.", "These further numbers aren't settled. By DD-RSH-CAM's own states, at +3, +2, +1, 0 and −1, (+2/+1) lies 0.30 eV inside the conduction band."]}, "run_times": ["HSE06 single point, with a search for lower states, in our DFT code (48 atoms): 308 s on 8 vCPUs (AMD EPYC).", "HSE06 relaxation, with a search for lower states, in our DFT code, 7 runs (48 to 49 atoms): 374 to 2,059 s each on 8 vCPUs (AMD EPYC, Intel Xeon).", "HSE06 band edges of the host in our DFT code, 2 runs (4 atoms): 7 to 10 s each on 16 vCPUs (AMD EPYC, Intel Xeon).", "HSE06 relaxation of the host's own cell in our DFT code (4 atoms): 19 s on 8 vCPUs (Intel Xeon).", "DD-RSH-CAM single point, with a search for lower states, in our DFT code (48 atoms): 368 s on 8 vCPUs (AMD EPYC).", "DD-RSH-CAM relaxation, with a search for lower states, in our DFT code, 8 runs (48 to 49 atoms): 535 to 1,823 s each on 8 vCPUs (AMD EPYC, Intel Xeon).", "DD-RSH-CAM band edges of the host in our DFT code, 2 runs (4 atoms): 15 to 27 s each on 16 vCPUs (Intel Xeon).", "DD-RSH-CAM relaxation of the host's own cell in our DFT code (4 atoms): 23 s on 8 vCPUs (Intel Xeon).", "HSE06 single point of a reference in our DFT code (29 atoms): 716 s on 8 vCPUs (AMD EPYC).", "r²SCAN+rVV10 single point, with a search for lower states, in our DFT code, 2 runs (48 to 49 atoms): 82 to 230 s each on 8 vCPUs (AMD EPYC, Intel Xeon).", "r²SCAN+rVV10 single point of a reference in our DFT code (29 atoms): 79 s on 8 vCPUs (AMD EPYC)."]}